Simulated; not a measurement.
{"material": "amorphous SiO₂/largely crystalline HfO₂ with an oxide layer of Zr, at 3.6×10¹⁴ cations/cm²", "family": "thinner and thicker dipole layers between amorphous silica and largely crystalline hafnia", "design": {"dopant": "Zr", "codopant": null, "share": 50, "cations": 4}, "added_cations_1e14_per_cm2": {"Zr": 3.63}, "method": "Learned potentials made this structure. NEP89 quenched the two films, and PET-MAD relaxed them, and then, with every mass set to 25 u, melted the middle of the stack at 5000 K, held it at 3200 K for 4.5 ps, cooled it to 1400 K in 9 ps and then to 100 K, and relaxed it. r²SCAN at 500 eV (PAW, Γ point, dipole correction) then relaxed it for up to 12 steps, towards 0.12 eV/Å. Atoms tagged 0 stayed where the potentials put them, and those tagged 2 moved as one body. The undoped stacks' and crystalline oxides' values were calculated beforehand in the DFT code, with the same PAW files. A threshold shift is the vacuum step of a blank, which is the same stack with a layer of HfO₂, less this stack's. The blank's layer has as many cations as this one. What HSE06 adds to the blank is taken from a blank with eight. No cell was tested for whether bonds still join the silica to the hafnia.", "check_against_measurements": "At this dose the method failed its check. With La, Al and Y, mean shifts from the blank were 0.165 V off, where predicting no shift gives 0.166, though the three came out in the measured order. From the stack with no layer, which wasn't the check's zero, they were 0.05 V off. The measured values were interpolated or scaled from other doses, and the other elements and quantities are unchecked at this one. No measured shift was compared for Zr.", "limits": "There is no silicon channel, gate metal or fixed charge, and the layer was put at the interface by hand. The potentials have no explicit long-range electrostatics. PET-MAD's energies favour large dipoles more than r²SCAN's do, so it probably exaggerates differences between layers. The slab's free faces can set its gap. The melt's height is fixed by an assumed volume for each oxide, which the added thickness mostly repeats.", "note": "This is one small glass. Its step scatters from glass to glass by 0.6 to 1.2 V, depending on the layer, so only the mean of many is a prediction. A state's shares are as the DFT code divides it among the atoms, and another division would give other shares.", "zero_of_the_shifts": "The blank only adds HfO₂ to HfO₂, which should shift nothing, yet its vacuum step lies 0.21 ± 0.05 V from that of the stack with no layer, for an unknown cause. So the zero of these shifts is unsure by about that much, and those from the blank were mostly more negative than the measured ones. This layer's mean shift is negative from the blank and positive from the stack with no layer, so the calculation doesn't show which way it moves a threshold.", "threshold_shift_of_all_cells_V": {"mean": -0.005, "standard_error": 0.066, "cells": 126, "mean_from_the_stack_with_no_layer": 0.207}, "r2SCAN": {"vacuum_step_hafnia_less_silica_eV": -2.275, "slab_gap_eV": 3.794, "highest_filled_state_shares": {"Si": 0.02, "O": 0.95, "Hf": 0.02, "Zr": 0.01}, "lowest_empty_state_shares": {"Si": 0.0, "O": 0.38, "Hf": 0.61, "Zr": 0.0}, "threshold_shift_V": 1.264, "largest_force_left_eV_per_angstrom": 0.059, "dopants": {"Zr": {"effective_coordination_number": 4.28, "oxygen_bond_angstrom": 2.013, "share_of_its_oxygens_on_Si": 0.53, "share_of_its_oxygens_on_Hf": 0.53}}, "Si_O_Si_bridges": 40, "oxygens_on_one_Si": 16, "O_O_bonds": 0}, "structure_from_the_learned_potentials": {"cell_angstrom": [10.5, 10.5, 28.0], "elements": "Si O Si Si Si O O O O Si O O Si O O O O O Si O O Si O O Si Si O Si O Si O O O O Si O O Si O Si O O O Si Si O Si Si Si O Si O O O Si O O O O O O O O Si O O O O O Si O O Hf O Hf O O O O O O Hf O O O Hf Hf O Hf O O Hf Hf Hf O O Hf O Hf O O Hf Hf Hf O Hf O O O Hf O O Hf Hf Hf O O O O O O Hf O O Hf O O O O O O O O O O Hf O O Hf Hf O O O O Zr Zr O O O Zr O O O O Zr O", "tags": "000010011100010000011100110110011101101110000110110000111001101111001000221212122212212122222111211121122122221122122121122111222221111112111111111111111111", "positions_angstrom": [[8.664, 9.329, 6.322], [10.185, 8.838, 6.261], [7.684, 6.596, 6.175], [7.259, 2.282, 8.6], [0.048, 2.307, 12.493], [2.057, 10.131, 6.243], [5.978, 1.662, 7.807], [2.585, 5.589, 11.474], [4.732, 6.748, 12.523], [2.824, 2.39, 9.138], [9.453, 3.037, 5.328], [3.985, 9.291, 7.718], [4.941, 5.082, 6.348], [10.145, 0.095, 9.548], [10.035, 4.465, 7.577], [1.264, 8.725, 8.306], [8.048, 9.364, 7.842], [1.68, 3.224, 8.374], [7.469, 8.053, 8.641], [3.5, 0.25, 12.351], [3.724, 7.407, 9.926], [6.522, 0.164, 15.559], [6.226, 5.941, 5.832], [8.746, 0.332, 5.711], [5.29, 4.357, 9.256], [3.99, 6.313, 11.114], [8.416, 2.32, 7.485], [8.998, 0.719, 10.568], [4.172, 3.216, 9.342], [5.539, 1.998, 6.261], [4.389, 0.881, 5.991], [0.08, 6.222, 12.324], [8.716, 10.109, 11.705], [7.716, 1.227, 9.728], [3.386, 0.126, 7.032], [2.411, 1.97, 10.64], [0.489, 5.029, 9.986], [2.026, 5.938, 6.195], [9.86, 2.253, 13.952], [5.008, 10.364, 11.594], [6.781, 3.714, 9.205], [6.88, 1.986, 5.338], [7.811, 8.13, 5.573], [4.512, 8.522, 9.019], [0.859, 4.606, 8.491], [9.532, 2.093, 11.26], [2.174, 0.612, 11.487], [1.22, 8.806, 6.685], [1.797, 3.807, 15.184], [5.159, 5.284, 10.582], [9.922, 4.499, 5.948], [8.8, 5.603, 5.552], [1.813, 5.718, 7.796], [5.887, 7.891, 8.5], [1.0, 5.164, 11.516], [8.015, 6.558, 12.651], [5.626, 9.282, 12.614], [4.932, 5.23, 7.951], [3.539, 5.602, 5.729], [1.956, 9.867, 10.521], [1.012, 0.982, 12.525], [0.9, 5.006, 5.432], [4.831, 9.734, 10.12], [0.681, 9.331, 9.676], [7.84, 7.966, 10.178], [6.719, 9.038, 15.2], [4.967, 3.49, 6.037], [1.839, 7.519, 5.942], [0.074, 8.131, 10.527], [8.409, 1.913, 5.914], [7.998, 6.759, 7.789], [3.024, 1.074, 8.275], [6.173, 5.32, 21.146], [7.285, 3.57, 20.856], [10.067, 6.973, 18.286], [10.006, 0.068, 20.658], [0.701, 5.1, 18.844], [7.616, 1.821, 22.67], [1.031, 2.714, 16.243], [4.807, 1.818, 22.622], [10.005, 3.563, 20.654], [3.509, 0.067, 22.245], [0.54, 7.528, 16.662], [2.037, 0.067, 20.853], [7.286, 0.072, 20.857], [6.427, 5.488, 13.258], [0.921, 1.817, 21.135], [6.116, 5.458, 19.0], [0.923, 8.817, 21.138], [2.365, 8.818, 22.668], [2.364, 1.82, 22.661], [8.761, 3.568, 22.243], [0.923, 5.316, 21.136], [9.621, 3.427, 18.614], [8.992, 1.527, 18.232], [6.014, 1.83, 19.114], [6.174, 8.822, 21.144], [3.542, 7.325, 17.189], [7.652, 4.99, 16.415], [8.739, 5.341, 18.224], [4.757, 0.07, 20.662], [4.697, 6.844, 18.662], [2.214, 3.697, 18.056], [8.76, 0.07, 22.245], [7.618, 5.319, 22.672], [8.873, 8.831, 15.731], [10.059, 1.818, 22.615], [4.807, 5.319, 22.621], [2.035, 7.067, 20.854], [6.171, 1.821, 21.145], [2.67, 4.544, 16.327], [3.657, 2.299, 18.167], [3.51, 7.067, 22.246], [3.507, 3.567, 22.245], [9.911, 10.264, 18.474], [10.004, 7.066, 20.654], [4.807, 8.817, 22.618], [2.999, 10.073, 17.702], [2.364, 5.317, 22.667], [5.57, 1.022, 14.603], [8.923, 3.432, 16.602], [8.763, 7.068, 22.246], [7.617, 8.824, 22.672], [5.898, 6.428, 14.874], [5.21, 3.57, 18.488], [2.773, 2.993, 14.153], [4.756, 7.068, 20.661], [10.059, 5.316, 22.611], [4.756, 3.568, 20.663], [2.036, 3.569, 20.85], [10.059, 8.813, 22.614], [8.051, 4.758, 14.428], [5.464, 8.763, 18.981], [0.832, 2.29, 18.939], [6.036, 3.973, 16.752], [4.688, 0.212, 18.503], [3.623, 4.992, 18.74], [7.285, 7.071, 20.862], [9.743, 1.765, 15.821], [9.626, 6.065, 14.128], [0.682, 8.73, 19.035], [10.426, 10.31, 16.472], [3.322, 8.74, 14.84], [8.634, 6.803, 15.979], [2.298, 8.64, 16.566], [5.043, 8.164, 14.14], [8.793, 8.711, 17.92], [0.803, 3.706, 12.208], [8.138, 0.448, 15.532], [9.043, 8.127, 11.74], [0.635, 4.869, 14.693], [9.62, 8.21, 14.003], [5.547, 3.763, 13.165], [5.907, 0.238, 17.013], [4.536, 2.166, 13.377], [5.541, 1.369, 11.736]]}, "structure_after_r2SCAN": {"cell_angstrom": [10.5, 10.5, 28.0], "elements": "Si O Si Si Si O O O O Si O O Si O O O O O Si O O Si O O Si Si O Si O Si O O O O Si O O Si O Si O O O Si Si O Si Si Si O Si O O O Si O O O O O O O O Si O O O O O Si O O Hf O Hf O O O O O O Hf O O O Hf Hf O Hf O O Hf Hf Hf O O Hf O Hf O O Hf Hf Hf O Hf O O O Hf O O Hf Hf Hf O O O O O O Hf O O Hf O O O O O O O O O O Hf O O Hf Hf O O O O Zr Zr O O O Zr O O O O Zr O", "tags": "000010011100010000011100110110011101101110000110110000111001101111001000221212122212212122222111211121122122221122122121122111222221111112111111111111111111", "positions_angstrom": [[8.664, 9.329, 6.322], [10.185, 8.838, 6.261], [7.684, 6.596, 6.175], [7.259, 2.282, 8.6], [0.09, 2.329, 12.47], [2.057, 10.131, 6.243], [5.978, 1.662, 7.807], [2.594, 5.621, 11.495], [4.748, 6.768, 12.546], [2.826, 2.39, 9.136], [9.453, 3.037, 5.328], [3.985, 9.291, 7.718], [4.941, 5.082, 6.348], [10.163, 0.106, 9.54], [10.035, 4.465, 7.577], [1.264, 8.725, 8.306], [8.048, 9.364, 7.842], [1.68, 3.224, 8.374], [7.469, 8.053, 8.641], [3.525, 0.229, 12.349], [3.732, 7.425, 9.953], [6.645, 0.196, 15.451], [6.226, 5.941, 5.832], [8.746, 0.332, 5.711], [5.287, 4.362, 9.255], [4.008, 6.328, 11.133], [8.416, 2.32, 7.485], [9.019, 0.737, 10.554], [4.168, 3.224, 9.348], [5.539, 1.998, 6.261], [4.389, 0.881, 5.991], [0.048, 6.195, 12.292], [8.727, 10.14, 11.7], [7.725, 1.24, 9.734], [3.386, 0.126, 7.032], [2.426, 1.954, 10.639], [0.498, 5.035, 9.981], [2.026, 5.938, 6.195], [9.896, 2.359, 13.923], [5.023, 10.381, 11.563], [6.777, 3.718, 9.195], [6.88, 1.986, 5.338], [7.811, 8.13, 5.573], [4.512, 8.522, 9.019], [0.859, 4.606, 8.491], [9.576, 2.107, 11.24], [2.193, 0.606, 11.495], [1.22, 8.806, 6.685], [1.857, 3.877, 15.123], [5.153, 5.292, 10.581], [9.922, 4.499, 5.948], [8.8, 5.603, 5.552], [1.813, 5.718, 7.796], [5.887, 7.891, 8.5], [1.019, 5.172, 11.502], [7.992, 6.62, 12.667], [5.697, 9.316, 12.566], [4.932, 5.23, 7.951], [3.539, 5.602, 5.729], [1.955, 9.857, 10.54], [1.039, 0.991, 12.54], [0.9, 5.006, 5.432], [4.834, 9.75, 10.097], [0.687, 9.333, 9.677], [7.827, 7.983, 10.178], [6.817, 9.077, 15.135], [4.967, 3.49, 6.037], [1.839, 7.519, 5.942], [0.07, 8.136, 10.524], [8.409, 1.913, 5.914], [7.998, 6.759, 7.789], [3.024, 1.074, 8.275], [6.276, 5.457, 21.006], [7.387, 3.707, 20.716], [10.097, 7.132, 18.145], [10.108, 0.205, 20.518], [0.801, 5.218, 18.678], [7.718, 1.958, 22.53], [1.047, 2.867, 16.248], [4.909, 1.955, 22.482], [10.108, 3.7, 20.514], [3.611, 0.204, 22.105], [0.468, 7.79, 16.469], [2.139, 0.204, 20.713], [7.389, 0.209, 20.716], [6.45, 5.521, 13.301], [1.024, 1.954, 20.995], [6.207, 5.608, 18.787], [1.026, 8.954, 20.997], [2.467, 8.956, 22.527], [2.466, 1.957, 22.521], [8.863, 3.705, 22.103], [1.025, 5.453, 20.996], [9.783, 3.632, 18.462], [9.183, 1.687, 18.007], [6.144, 1.967, 18.981], [6.276, 8.959, 21.004], [3.287, 7.484, 17.339], [7.637, 5.154, 16.425], [8.815, 5.484, 18.22], [4.86, 0.207, 20.522], [4.731, 7.0, 18.524], [2.333, 3.792, 17.963], [8.863, 0.207, 22.104], [7.72, 5.456, 22.532], [9.071, 8.917, 15.664], [10.161, 1.956, 22.474], [4.91, 5.456, 22.48], [2.138, 7.204, 20.714], [6.273, 1.958, 21.005], [2.801, 4.599, 16.217], [3.776, 2.402, 18.054], [3.612, 7.204, 22.106], [3.609, 3.704, 22.105], [10.06, 10.424, 18.371], [10.106, 7.204, 20.514], [4.909, 8.954, 22.477], [3.083, 10.309, 17.592], [2.466, 5.454, 22.526], [5.689, 1.043, 14.489], [8.963, 3.632, 16.532], [8.865, 7.205, 22.105], [7.719, 8.961, 22.531], [5.936, 6.478, 14.941], [5.309, 3.69, 18.355], [2.774, 2.988, 14.108], [4.858, 7.205, 20.521], [10.161, 5.453, 22.471], [4.858, 3.705, 20.522], [2.138, 3.706, 20.709], [10.161, 8.95, 22.473], [8.068, 4.854, 14.45], [5.544, 8.887, 18.836], [0.962, 2.372, 18.88], [6.104, 3.976, 16.603], [4.801, 0.363, 18.372], [3.721, 5.1, 18.633], [7.388, 7.208, 20.721], [9.752, 1.906, 15.804], [9.662, 6.114, 14.103], [0.816, 8.857, 18.88], [10.593, 10.448, 16.379], [3.458, 8.84, 14.886], [8.696, 6.919, 16.004], [2.283, 8.897, 16.514], [5.131, 8.223, 14.119], [8.894, 8.887, 17.881], [0.875, 3.709, 12.181], [8.263, 0.486, 15.434], [9.033, 8.157, 11.722], [0.704, 4.955, 14.657], [9.688, 8.242, 13.923], [5.581, 3.794, 13.143], [6.044, 0.34, 16.907], [4.579, 2.192, 13.324], [5.521, 1.404, 11.673]]}, "run_times": ["melt and quench of 2 cells with the learned potential PET-MAD, 64 runs (156 atoms): 1,876 to 5,556 s each on 4 vCPUs (AMD EPYC, Intel Xeon).", "r²SCAN relaxation, 128 runs (156 atoms): 100 to 693 s each on 16 vCPUs (AMD EPYC, Intel Xeon).", "HSE06 single point, 4 runs (156 atoms): 367 to 879 s each on 16 vCPUs (AMD EPYC, Intel Xeon)."]}